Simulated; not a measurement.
{"subject": "Segregation of Br to the coincidence interface of Cu(111) with N-terminated TiN(111)", "series": ["Guests at the coincidence interface of Cu(111) with N-terminated TiN(111), in which the guest changes", "Br at the interfaces of Cu (fcc), in which the other material or the faces that meet changes"], "method": "Plane-wave PAW r²SCAN, at a cutoff of 510 eV, with no spin–orbit coupling, zero-point energy or entropy. The periodic cell has 147 sites and one guest for every 0.66 nm² of the interface, 8.8 Å from its images. Its size is fixed, and its second interface, whose atoms are held, is 14.0 Å away across the Cu. The learned potential PET-MAD proposed forms at the interface from 19 starts. r²SCAN relaxed 4 of those forms, mostly the likeliest to be lowest. The perfect crystal, in a cell of 108 sites, was searched likewise. The starts had the guest both on sites and in holes, and an atom that it replaces goes to the perfect crystal. A guest beside a vacancy wasn't tried, and a large one may lie lower there. Nor was it tried on the sites of the TiN or inside that, where it may lie lower. Relaxations ran to 0.015 eV/Å, looser than the program's default, on 6 k-points with a Gaussian smearing of 0.25 eV. Each energy is a single point on 36 k-points, at a smearing of 0.15 eV, with a search for lower electronic states, extrapolated to no smearing. In those the program solves a few k-points and interpolates to the rest, which isn't its default, and the search's trials take a coarser mesh. The other cells' meshes are about as dense. The other methods are such single points on r²SCAN's lowest structures, scaled to their own volume of Cu: PBEsol (480 eV, lengths × 0.9964) and RPBE (480 eV, lengths × 1.0269). Neighbours are an element's atoms up to 1.25 times as far as its nearest. A segregation energy is a form's energy less that of the guest's lowest form in the perfect crystal, so a negative one means that the interface binds it. Whether the guest would dissolve or precipitate isn't tested.", "known_errors": "In our tests on 6 cases at interfaces, twice the area moved the lowest segregation energy by 0.04 eV on average (8% of the mean size, and at most 0.11 eV), and the change in the work of separation by 0.07 eV on average (8% of the mean size, and at most 0.18 eV). Harder searches on other potentials found a form over 0.05 eV lower, in the bulk or at the interface, in none of 20 random cases, and on the faces in 4 of 20. None of those tests had a compound wire or SiO2. ", "lab_check": "Too few measurements could be compared to pass or fail our segregation energies at interfaces. Against the only one, a loosely measured enthalpy at Al's interface with Al₂O₃, r²SCAN bound the guest too weakly, by 57% of the measured size.", "clean_interface": {"method": "r²SCAN", "surface_cells_of_wire_and_partner": [4, 3], "angle_between_their_shortest_lattice_vectors_deg": 30.0, "wire_strain_percent": 0, "partner_principal_strains_percent": [-2.4, -2.4], "wire_thickness_A": 14.0, "partner_thickness_A": 8.9, "wire_atoms_in_a_full_layer": 12, "wire_atoms_added_at_the_interface": 0, "wires_outer_layers": [{"atoms": 12, "spacing_from_the_partners_first_layer_A": 1.69}], "pairs_across_the_interface": {"Cu-N": {"shortest_A": 1.9, "within_2.44_A": {"pairs_per_nm2": 31.6, "mean_A": 2.13}}, "Cu-Ti": {"shortest_A": 2.81, "within_3.5_A": {"pairs_per_nm2": 27.1, "mean_A": 3.06}}}, "work_of_separation_J_m2": 2.07, "work_of_parting_one_layer_within_the_wire_J_m2": 3.47, "found_by": "learned potentials' searches over translations and the number of the wire's atoms, with the lowest forms relaxed in r²SCAN. The orientation and termination were chosen, and the interface was kept sharp."}, "in_the_perfect_crystal": [{"form": "in place of Cu", "r²SCAN": {"site_without_the_guest": {"neighbours": "12 Cu at a mean 2.53 Å", "Voronoi_volume_A3": 11.4}, "guest_to_neighbours_A": {"Cu": [2.64, 2.64, 2.64, 2.64, 2.64, 2.64, 2.64, 2.64, 2.64, 2.64, 2.64, 2.64]}, "guest_Voronoi_volume_A3": 13.0, "largest_move_of_the_host_A": 0.11, "guest_Bader_charge_e": -0.46}}], "at_the_interface": [{"form": "in place of Cu, 0.8 Å from the plane", "such_places_per_nm2": 13.55, "r²SCAN": {"site_without_the_guest": {"neighbours": "2 N at a mean 2.17 Å, 9 Cu at a mean 2.53 Å and 3 Ti at a mean 3.28 Å", "Voronoi_volume_A3": 10.9}, "guest_off_that_site_A": 0.51, "guest_to_neighbours_A": {"Cu": [2.38, 2.39, 2.4, 2.6, 2.6, 2.63, 2.65, 2.68, 2.69], "N": [2.7, 2.7, 3.31]}, "guest_Voronoi_volume_A3": 12.6, "largest_move_of_the_host_A": 0.28, "guest_Bader_charge_e": -0.4, "segregation_energy_eV": -0.11}}, {"form": "in place of Cu, 1.0 Å from the plane (the tightest site)", "such_places_per_nm2": 4.52, "r²SCAN": {"site_without_the_guest": {"neighbours": "1 N at a mean 1.90 Å and 9 Cu at a mean 2.50 Å", "Voronoi_volume_A3": 10.6}, "guest_off_that_site_A": 0.31, "guest_to_neighbours_A": {"N": [2.39], "Cu": [2.4, 2.41, 2.41, 2.64, 2.64, 2.64, 2.67, 2.67, 2.67]}, "guest_Voronoi_volume_A3": 12.4, "largest_move_of_the_host_A": 0.21, "guest_Bader_charge_e": -0.4, "segregation_energy_eV": -0.09}}, {"form": "in place of Cu, 2.9 Å from the plane", "such_places_per_nm2": 13.55, "r²SCAN": {"site_without_the_guest": {"neighbours": "12 Cu at a mean 2.52 Å", "Voronoi_volume_A3": 11.4}, "guest_to_neighbours_A": {"Cu": [2.53, 2.57, 2.59, 2.59, 2.63, 2.63, 2.64, 2.65, 2.65, 2.67, 2.7, 2.72]}, "guest_Voronoi_volume_A3": 12.9, "largest_move_of_the_host_A": 0.18, "guest_Bader_charge_e": -0.45, "segregation_energy_eV": 0.24}}, {"form": "in place of Cu, 2.9 Å from the plane (the roomiest site)", "such_places_per_nm2": 4.52, "r²SCAN": {"site_without_the_guest": {"neighbours": "12 Cu at a mean 2.53 Å", "Voronoi_volume_A3": 11.5}, "guest_to_neighbours_A": {"Cu": [2.59, 2.6, 2.6, 2.6, 2.61, 2.62, 2.62, 2.62, 2.63, 2.72, 2.72, 2.73]}, "guest_Voronoi_volume_A3": 13.0, "largest_move_of_the_host_A": 0.14, "guest_Bader_charge_e": -0.44, "segregation_energy_eV": 0.33}}], "lowest_form": {"segregation_energy_eV": {"r²SCAN": -0.11, "RPBE": -0.29}, "agreement": "The methods agree on the sign. In r²SCAN and RPBE the interface binds the guest. They span 0.18 eV, or 62% of the largest."}, "cohesion": {"method": "The cell is parted between its two materials by 13 Å of vacuum, with a dipole correction, and relaxed. The change in the work of separation is the guest's energy on the faces less that in its lowest form at the interface (Rice and Wang's measure), so a positive one strengthens it and a negative one embrittles it. This is ideal brittle parting, with no plasticity, and it matters only as far as the guest gathers there. r²SCAN relaxed 6 forms on the faces, all but one from the potential. The two materials stay joined at the cell's second interface.", "lab_check": "This sort missed its lab check, of the sign of a guest's effect on adhesion. With the guest in the lowest form that counted on either face, r²SCAN (in some cases r²SCAN+rVV10) had the right sign in 12 of 13 cases where it lowers a measured adhesion, and in 6 of 11 where it raises one (3 of 11 before we found values on oxides' faces unsound, and stopped counting them). With the guest kept on the wire's face those were 9 of 13 and 9 of 11. Most of the measurements are loose, and a bare face can be far more reactive than a real one.", "with_the_guest_on_the_face_of_the_wire": {"form": "added, 2.0 Å beyond the outermost plane of the face of Cu", "r²SCAN": {"guest_to_neighbours_A": {"Cu": [2.5, 2.5, 2.5]}, "largest_move_of_the_host_A": 0.08, "guest_Bader_charge_e": -0.45, "change_in_work_function_eV": 0.02, "segregation_energy_eV": -4.23}, "change_in_work_of_separation_eV_per_guest": {"r²SCAN": -4.12, "RPBE": -3.43}, "at_this_coverage": {"r²SCAN": {"J_m2": -0.99, "percent_of_the_clean_work": -48.0}}, "agreement": "The methods agree on the sign. In r²SCAN and RPBE it lowers the work of separation of the interface. They span 0.69 eV, or 17% of the largest."}, "with_the_guest_on_the_face_of_the_other_material": {"form": "added, on an atom of Ti that has come out through the N layer of the face of TiN", "r²SCAN": {"guest_to_neighbours_A": {"Ti": [2.35]}, "largest_move_of_the_host_A": 1.72, "guest_Bader_charge_e": -0.53, "change_in_work_function_eV": -0.04, "segregation_energy_eV": -4.04}, "change_in_work_of_separation_eV_per_guest": {"r²SCAN": -3.94, "RPBE": -3.3}, "at_this_coverage": {"r²SCAN": {"J_m2": -0.95, "percent_of_the_clean_work": -45.9}}, "agreement": "The methods agree on the sign. In r²SCAN and RPBE it lowers the work of this parting, which isn't the easiest. They span 0.64 eV, or 16% of the largest."}}, "structure": {"about": "The lowest form at the interface, relaxed in r²SCAN, in Å, from the guest outwards. The interface is normal to z.", "cell": [[7.585, 4.379, 0.0], [-7.585, 4.379, 0.0], [0.0, 0.0, 22.909]], "atoms": "Br 0.00 0.00 0.00; Cu -0.01 -1.61 -1.75; Cu 1.36 0.80 -1.80; Cu -1.38 0.79 -1.79; Cu 2.57 0.02 0.34; Cu -2.58 0.02 0.35; Cu -1.27 -2.24 0.53; Cu -1.30 2.25 0.55; Cu 1.28 -2.30 0.49; Cu 1.29 2.30 0.52; N -0.08 1.51 2.23; N -0.08 -1.51 2.24; Ti 0.76 0.00 3.22; N 2.43 0.00 2.25; Cu -0.02 2.91 -1.62; Cu 2.53 -1.48 -1.64; Cu -2.56 -1.48 -1.63; N -2.59 0.00 2.25; Ti -1.74 -1.46 3.21; Ti -1.74 1.47 3.21; Cu 1.25 -0.74 -3.74; Cu -0.02 1.46 -3.75; Cu -1.29 -0.75 -3.74; Cu 3.81 0.73 -1.63; Cu -3.83 0.74 -1.62; Cu 3.77 -2.15 0.49; N 2.46 -2.92 2.13; N 2.46 2.93 2.14; Cu -3.78 -2.20 0.48; Ti 0.78 -2.92 3.22; Ti 0.77 2.93 3.23; N -0.92 0.00 4.54; Cu 2.55 1.48 -3.73; Cu -0.02 -2.97 -3.73; Cu -2.59 1.48 -3.73; Ti 3.30 1.47 3.19; Ti 3.30 -1.46 3.20; N 1.61 -1.46 4.54; N 1.61 1.46 4.54; Cu -5.02 0.00 0.50; Cu 5.06 0.01 0.49; Cu 1.25 3.62 -3.67; Cu 3.76 -0.73 -3.68; Cu -1.30 3.62 -3.67; Cu 2.49 -2.93 -3.69; Cu -3.81 -0.72 -3.68; Ti -4.28 0.00 3.21; Cu 5.03 -1.45 -1.56; Cu -5.05 -1.45 -1.57; N -0.92 -2.92 4.55; N -0.92 2.93 4.55; N 4.98 1.45 2.13; N 4.98 -1.46 2.14; Cu -0.03 0.00 -5.77; N -3.45 1.47 4.53; N -3.45 -1.46 4.53; Ti -0.08 1.46 5.77; Ti -0.08 -1.46 5.77; N 4.14 0.00 4.53; Ti 2.45 0.00 5.76; Cu 2.50 0.00 -5.77; Cu 1.24 2.19 -5.76; Cu 1.23 -2.20 -5.76; Cu -1.31 2.19 -5.76; Cu -1.29 -2.20 -5.76; Cu -2.57 0.00 -5.77; Ti -2.61 0.00 5.76; Cu 5.06 1.45 -3.69; Cu 6.30 0.71 -1.61; Cu -6.31 0.69 -1.62; Ti 5.82 0.00 3.21; Ti 2.45 -2.92 5.76; Ti 2.45 2.92 5.76; N 0.76 0.00 6.98; Cu 3.74 -2.19 -5.74; Cu -0.03 4.35 -5.74; Cu 3.78 2.19 -5.75; N -1.76 -1.46 6.98; N -1.76 1.46 6.98; N -5.97 0.00 4.55; Cu 7.57 -0.01 0.36; N 0.77 -2.92 6.99; N 0.77 2.92 6.99; Cu 5.02 -0.01 -5.73; Cu -5.09 -0.01 -5.73; Ti 4.97 1.46 5.76; Ti 4.97 -1.46 5.76; N 7.51 0.00 2.27; N 3.30 1.46 6.98; N 3.30 -1.46 6.98; Cu -0.05 -1.47 -7.80; Cu 1.22 0.73 -7.81; Cu -1.31 0.73 -7.81; N -4.29 0.00 6.99; Cu 2.48 -1.47 -7.81; Cu -0.05 2.91 -7.80; Cu -2.57 -1.47 -7.81; Ti -0.91 0.00 8.30; Ti 1.61 -1.47 8.30; Ti 1.61 1.47 8.30; Cu 2.49 2.92 -7.79; Cu 3.76 0.73 -7.80; Cu 1.22 -3.66 -7.80; Cu -3.85 0.73 -7.80; Ti -0.92 -2.91 8.30; Ti -0.92 2.91 8.30; N 5.82 0.00 6.98; Ti -3.45 -1.46 8.30; Ti -3.45 1.47 8.30; Ti 4.15 0.00 8.30; Cu 5.00 -1.46 -7.78; Ti 7.51 0.00 5.77; N -0.07 1.46 9.38; N -0.07 -1.46 9.39; N 2.45 0.00 9.24; N -2.60 0.00 9.24; Cu 1.19 -0.73 -9.84; Cu -1.32 -0.74 -9.84; Cu -0.06 1.46 -9.88; Cu 6.27 0.72 -7.80; N 2.45 -2.92 9.38; N 2.45 2.92 9.39; Ti -5.97 0.00 8.30; Cu 2.48 1.47 -9.84; Cu -0.05 -2.91 -9.84; Cu -2.59 1.47 -9.84; Cu 3.74 -0.74 -9.84; Cu 1.21 3.63 -9.84; Cu -3.87 -0.73 -9.84; Cu 2.46 -2.92 -9.88; N 4.98 1.46 9.38; N 4.98 -1.46 9.39; Cu -0.10 0.00 10.99; Cu 5.00 1.46 -9.88; Cu 1.20 2.17 10.99; Cu 1.20 -2.17 10.99; Cu -1.32 2.21 10.99; Cu -1.33 -2.21 10.99; Cu 2.45 0.00 11.14; Cu -2.60 0.00 11.14; Cu 6.24 -0.74 -9.84; Cu 3.73 -2.21 10.99; Cu 3.73 2.21 10.99; N 7.51 0.00 9.24; Cu 4.96 0.00 10.99; Cu -5.15 0.00 10.99; Cu 7.51 0.00 11.14"}, "notes_on_the_results": {"doubts": ["In PBEsol, at the interface, there's no value. Another form or spin state lies over 0.05 eV below r²SCAN's lowest there, in that method."]}, "run_times": ["relaxations with the learned potential PET-MAD, which propose the guest's sites, 3 runs (108 to 147 atoms): 103 to 324 s each on 16 vCPUs (AMD EPYC).", "r²SCAN relaxation, 10 runs (108 to 147 atoms): 95 to 1,092 s each on 8 vCPUs (AMD EPYC, Intel Xeon).", "r²SCAN single point, with a search for lower electronic states, in the DFT code (108 atoms): 36 s on one H200.", "r²SCAN single point, with a search for lower electronic states, in the DFT code (108 atoms): 688 s on 16 vCPUs (Intel Xeon 6975P-C).", "PBEsol stresses of the perfect crystal, for its lattice, in the DFT code (1 atoms): 4 s on 16 vCPUs (AMD EPYC).", "PBEsol single point, with a search for lower electronic states, in the DFT code, 6 runs (108 to 148 atoms): 30 to 39 s each on one H100.", "PBEsol single point, with a search for lower electronic states, in the DFT code, 2 runs (108 to 147 atoms): 22 to 31 s each on one H200.", "RPBE stresses of the perfect crystal, for its lattice, in the DFT code (1 atoms): 5 s on 16 vCPUs (AMD EPYC).", "RPBE single point, with a search for lower electronic states, in the DFT code, 6 runs (108 to 148 atoms): 26 to 42 s each on one H100.", "r²SCAN single point, with a search for lower electronic states, in the DFT code, 10 runs (147 to 148 atoms): 46 to 115 s each on one H100.", "RPBE single point, with a search for lower electronic states, in the DFT code, 2 runs (147 atoms): 29 to 37 s each on one H200.", "r²SCAN relaxation, 9 runs (147 to 148 atoms): 14 to 28 s each on one H100."]}